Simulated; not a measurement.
{"property": "segregation of a dopant, solute or vacancy to a planar fault", "host": "Ru", "host_structure": "fcc", "fault": "intrinsic stacking fault on (1 1 1)", "guest": "Mg on a site of Ru", "series": ["Guests on sites of Ru at the intrinsic stacking fault on (1 1 1) in fcc Ru"], "definition": "A segregation energy is that of the cell with the guest at a site, less that with it at the reference, 12.0 Å from the fault's middle. A negative one means that the fault binds the guest.", "method": "r²SCAN in VASP 6.6.1, with plane waves and PAW, in a fixed periodic cell of 132 sites, in which the faults lie 24 Å apart and the guest 9.3 Å from its images. The learned potential PET-MAD, which knows no charge, relaxed 15 starts, with the guest or its neighbours pushed off each site. r²SCAN relaxed every atom, from each ideal site, with no shake to break a start's symmetry. It took the PAW files Ru and Mg, and our own optimiser moved the atoms. Any Bader charges are critic2's, on VASP's grid, and any moments are within the PAW spheres. The plane waves had a cutoff of 350 eV, with Gaussian smearing of 0.2 eV, and energies are taken to zero width. It was relaxed on 4×4×1 k-points, and its energy is on 7×7×2. Each final structure was run with and without spin, on the coarser mesh, and the lower state kept. PBEsol and RPBE repeated the main sites as single points on r²SCAN's structures, at 350 and 350 eV. The structures were scaled by 0.993 for PBEsol and 1.009 for RPBE, which brings the pure host to that functional's own volume. There is no spin–orbit coupling, and no vibration or temperature. Neighbours are listed out to 3.27 Å, or to 1.22 times the nearest one's distance if that is more. The clean fault's and the perfect crystal's values are from smaller cells, with their own meshes and cutoffs.", "known_errors": "No segregation energy has been checked directly. The changes that they imply in an intrinsic fault's energy missed their check against four measured alloys of Cu and Ag, with 5 to 10% of solute: all fell, as measured, but the median error was 75% (8 mJ/m²), and the three of Cu fell too far. Wider or longer cells, or denser k-meshes, moved the energies of ten substitutional solutes in nonmagnetic elemental metals by 0.005 eV (5%) on average, and at most by 0.02. Larger cells weren't tried in compounds. A search with three times the starts and no symmetry changed one of 13 cases drawn at random, none of them an interstitial, by over 0.01 eV. That was Ni in TiN, by 0.06, which can leave its site in several directions. A metal's expansion is an estimate, corrected by the finer mesh's stress and a guessed stiffness, and can differ by 0.05 Å from its relaxed structure's. Any checks and tests that are quoted were made in another program, our DFT code, on like cells. On six nonmagnetic solutes in metals, the two programs' segregation energies differed on average by 0.005 eV (6%) in r²SCAN, and 0.006 (9%) in PBEsol and RPBE.", "doubts": ["Some of these results are doubtful; see the notes after them."], "segregation_energy_on_the_site_nearest_the_fault's_middle_eV": {"r2SCAN": 0.405, "PBEsol": 0.413, "RPBE": 0.409}, "agreement": "The methods agree on the sign. They span 0.008, or 2% of their mean size.", "lowest_site_near_the_fault": {"height_ang": -5.43, "segregation_energy_eV": {"r2SCAN": -0.113, "PBEsol": -0.113, "RPBE": -0.105}}, "sites": [{"height_ang": -1.05, "segregation_energy_eV": {"r2SCAN": 0.405, "PBEsol": 0.413, "RPBE": 0.409}, "r2SCAN": {"without_the_guest": {"stacking": "hexagonal", "neighbours_ang": "3 Ru at 2.614, 3 Ru at 2.658, 6 Ru at 2.677"}, "neighbours_ang": "9 Ru at 2.698, 3 Ru at 2.715", "move_off_the_site_ang": 0.08, "bader_charge_e": 1.5, "segregation_on_the_coarser_mesh_eV": 0.446}}, {"height_ang": -3.22, "segregation_energy_eV": {"r2SCAN": 0.069, "PBEsol": 0.068, "RPBE": 0.071}, "r2SCAN": {"without_the_guest": {"stacking": "cubic", "neighbours_ang": "3 Ru at 2.658, 6 Ru at 2.677, 3 Ru at 2.696"}, "neighbours_ang": "3 Ru at 2.725, 9 Ru at 2.743", "move_off_the_site_ang": 0.06, "bader_charge_e": 1.5, "segregation_on_the_coarser_mesh_eV": 0.131}}, {"height_ang": -5.43, "segregation_energy_eV": {"r2SCAN": -0.113, "PBEsol": -0.113, "RPBE": -0.105}, "r2SCAN": {"without_the_guest": {"stacking": "cubic", "neighbours_ang": "3 Ru at 2.666, 6 Ru at 2.677, 3 Ru at 2.696"}, "neighbours_ang": "6 Ru at 2.743, 6 Ru at 2.757", "move_off_the_site_ang": 0.02, "bader_charge_e": 1.5, "segregation_on_the_coarser_mesh_eV": -0.086}}, {"height_ang": -9.79, "segregation_energy_eV": {"r2SCAN": -0.035}, "r2SCAN": {"without_the_guest": {"stacking": "cubic", "neighbours_ang": "9 Ru at 2.676, 3 Ru at 2.682"}, "neighbours_ang": "6 Ru at 2.745, 6 Ru at 2.756", "move_off_the_site_ang": 0.0, "bader_charge_e": 1.5, "segregation_on_the_coarser_mesh_eV": -0.035}}, {"height_ang": -11.97, "role": "the reference", "stands_at_eV": 0.0, "r2SCAN": {"without_the_guest": {"stacking": "cubic", "neighbours_ang": "12 Ru at 2.676"}, "neighbours_ang": "6 Ru at 2.741, 6 Ru at 2.754", "move_off_the_site_ang": 0.0, "bader_charge_e": 1.5}}], "change_in_the_fault's_energy_for_each_percent_of_those_sites_mJ_per_m2": {"about": "It's an estimate for dilute guests spread at random, with no segregation. One part sums the energies on the 6 atomic planes of Ru nearest the fault, and is uncertain by about 5.4, from the reference alone. The other is from the fault's own stress, as each per cent changes the lattice by +0.085%, taken as alike along all axes.", "r2SCAN": 12.7, "its_parts": {"from_the_sites": 18.7, "from_the_lattice": -6.0}}, "relaxation_volume_at_the_reference_from_the_cell's_pressure_r2SCAN_ang3": 3.4, "clean_fault_r2SCAN": {"energy_mJ_per_m2": -605, "expansion_along_the_normal_ang": -0.1, "volume_for_each_site_ang3": 13.51}, "perfect_crystal_r2SCAN": {"space_group": "Fm-3m (225)", "unstrained_cell_to_which_the_indices_refer": {"a_ang": 3.786, "b_ang": 3.786, "c_ang": 3.786, "alpha": 90.0, "beta": 90.0, "gamma": 90.0}, "bulk_modulus_at_fixed_shape_and_sites_GPa": 333}, "structures_r2SCAN": {"about": "The atoms are those nearest the guest, in Å from it, with z along the fault's normal.", "cell_ang": [[8.031, -4.637, 0.0], [0.0, 9.273, 0.0], [0.0, 0.0, 23.945]], "at_a_height_of_-1.05_ang": ["Mg 0.000 0.000 0.000", "Ru 1.345 2.337 0.079", "Ru 2.697 -0.004 0.079", "Ru -1.352 -2.333 0.079", "Ru 1.352 -2.333 0.079", "Ru -2.697 -0.004 0.079", "Ru -1.345 2.337 0.079", "Ru 1.393 0.804 -2.168", "Ru 0.000 -1.608 -2.168", "Ru -1.393 0.804 -2.168", "Ru 1.338 0.773 2.233", "Ru 0.000 -1.545 2.233", "Ru -1.338 0.773 2.233", "Ru -2.664 -1.538 -2.068", "Ru 2.664 -1.538 -2.068", "Ru 0.000 3.076 -2.068", "Ru -2.670 -1.542 2.183", "Ru 2.670 -1.542 2.183", "Ru 0.000 3.083 2.183", "Ru 0.000 0.000 4.327", "Ru -1.331 -0.769 -4.299", "Ru 0.000 1.537 -4.299", "Ru 1.331 -0.769 -4.299", "Ru 2.683 3.076 -2.090", "Ru 4.006 0.785 -2.090", "Ru -1.323 -3.862 -2.090", "Ru 1.323 -3.862 -2.090", "Ru -4.006 0.785 -2.090", "Ru -2.683 3.076 -2.090", "Ru 4.014 2.317 0.081"], "at_the_reference": ["Mg 0.000 0.000 0.000", "Ru 1.371 2.374 0.000", "Ru 2.741 0.000 0.000", "Ru -1.371 -2.374 0.000", "Ru 1.371 -2.374 0.000", "Ru -2.741 0.000 0.000", "Ru -1.371 2.374 0.000", "Ru 1.380 0.797 -2.246", "Ru -1.380 -0.797 2.246", "Ru 1.380 -0.797 2.246", "Ru 0.000 -1.594 -2.246", "Ru 0.000 1.594 2.246", "Ru -1.380 0.797 -2.246", "Ru 2.653 1.532 2.165", "Ru -2.653 -1.532 -2.165", "Ru 0.000 -3.063 2.165", "Ru 2.653 -1.532 -2.165", "Ru -2.653 1.532 2.165", "Ru 0.000 3.063 -2.165", "Ru -4.003 -0.782 2.191", "Ru 2.679 3.075 -2.191", "Ru -2.679 -3.075 2.191", "Ru 4.003 0.782 -2.191", "Ru -1.324 -3.857 -2.191", "Ru 2.679 -3.075 2.191", "Ru 1.324 -3.857 -2.191", "Ru 4.003 -0.782 2.191", "Ru -4.003 0.782 -2.191", "Ru -1.324 3.857 2.191", "Ru -2.679 3.075 -2.191"]}, "notes_on_the_results": {"doubts": ["The two farthest sites differ by 0.035 eV, or 9% of the largest energy near the fault, so the reference is that uncertain."]}, "run_times": ["r²SCAN relaxation of the perfect crystal, in VASP (1 atoms): 294 s on 16 vCPUs (AMD EPYC).", "r²SCAN relaxation of a fault, with single points of it and of the perfect crystal, in VASP (11 atoms): 1,839 s on 32 vCPUs (AMD EPYC).", "a search of a guest's sites and forms on the learned potential PET-MAD (132 atoms): 61 s on 16 vCPUs (AMD EPYC).", "r²SCAN runs of the wide cell without a guest, in VASP, 2 runs (132 atoms): 4,913 to 8,462 s each on 32 vCPUs (AMD EPYC).", "r²SCAN relaxation and single point of a guest at one site, in VASP, 5 runs (132 atoms): 5,264 to 7,344 s each on 32 vCPUs (AMD EPYC).", "PBEsol search for the perfect crystal's volume, in VASP (1 atoms): 49 s on 16 vCPUs (AMD EPYC).", "PBEsol single points on r²SCAN's structures, in VASP, 4 runs (132 atoms): 2,327 to 3,301 s each on 32 vCPUs (AMD EPYC).", "RPBE search for the perfect crystal's volume, in VASP (1 atoms): 65 s on 16 vCPUs (AMD EPYC).", "RPBE single points on r²SCAN's structures, in VASP, 4 runs (132 atoms): 2,908 to 4,401 s each on 32 vCPUs (AMD EPYC)."]}